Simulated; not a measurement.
{"material": "YSi on O-terminated diamond(111)", "family": "contacts to diamond", "design": {"semiconductor": "diamond", "face": "(111)", "contact": "YSi", "termination": "O"}, "name": "YSi on O-terminated diamond(111)", "semiconductor": "diamond", "semiconductor_face": "(111)", "contact": "YSi", "contact_structure": "CrB type", "contact_space_group": "Cmcm", "spin": "none, so any magnetic order is left out", "terminating_element": "O", "segregated_element": null, "method": "Periodic cells of alternating semiconductor and contact, each with two interfaces and its own orientation of the contact, which takes the strain. The learned potential PET-MAD chose each cell's endings and arrangement. Our DFT code then relaxed all but the semiconductor's middle in r²SCAN (PAW, 480 eV). A barrier joins r²SCAN's Fermi level to the bulk's HSE06 band edges through the electrostatic potential in that middle, with spin–orbit coupling in the valence edge. It and the interface energy are means of the cell's two interfaces. The interface energy is against the bulk semiconductor and the strained contact, whose strain energy is the learned potential's, at the chemical potentials given, which are in the middle of any range that is left free, and against the pure element for any added atoms. That with no reservoir has each cell at the potentials that favour it least, of those that the two crystals allow. A relaxation has settled once its forces are under 0.12 eV/Å and the next step promises under 0.03 eV, or once they are under 0.35 eV/Å and two steps have gained under 0.03 eV.", "check_against_measurements": {"summary": "This method failed its comparison with measurements on such contacts. Against published hole barriers of 38 contacts on bare or terminated diamond, it was 0.62 eV off (root mean square), and 0.31 eV too high on average. The difference between two contacts or terminations was 0.66 eV off, which ties with the 0.67 eV of predicting none. Compounds and interface energies are unchecked. That comparison came before terminated faces were made to keep their order, and a rerun of most of those cases was no better. The calculated gap is 5.30 eV, against a measured 5.47 (as quoted by Baumann and Nemanich, Journal of Applied Physics 83, 2072, 1998). So these values are this method's, and aren't known to be a real contact's.", "properties": {}}, "notes": ["the interface energy includes the added atoms' binding, against their own gas or crystal, so it can be negative", "every interface is clean and at 0 K; the search lets the outer 3 to 4 Å of each crystal mix, which for a reactive metal can take up most or all of the contact, as that may be only 11 Å thick", "the search is short and can miss the lowest arrangement, and the barriers have no image lowering or band bending", "the k-mesh is shifted to leave out the zone's centre, so states at a band's very edge aren't sampled; a negative barrier means that the Fermi level lies in the band, and its size is rough", "VASP supplied the band edges' small steps from the k-mesh to the true extrema, and the spin–orbit shift", "each face has one terminating atom for each of its outer atoms, and the search favoured arrangements that keep that layer on it under the contact"], "electron_barrier_eV": 2.69, "hole_barrier_eV": 2.6, "hse06_band_gap_eV": 5.3, "interface_energy_J_per_m2": -5.82, "interface_energy_with_no_reservoir_J_per_m2": -5.82, "values_are": "means over the cells", "cells_without_a_result": 0, "barrier_standard_error_eV": 0.37, "barrier_standard_error_is": "from the 0.52 eV by which such a contact's cells usually scatter", "chemical_potentials_against_the_elements_eV": {"C": 0.0, "Y": -0.92, "Si": -0.92}, "cells": [{"contact_face": "(010)", "contact_strains_percent": [1.7, -1.6], "area_angstrom2": 32.9, "formula": "C108O12Si12Y12", "electron_barrier_eV": 2.42, "hole_barrier_eV": 2.88, "interface_energy_J_per_m2": -5.85, "k_mesh": [6, 4, 1], "largest_force_eV_per_angstrom": 0.195, "relaxation_settled": true, "thickest_mixed_layer_angstrom": 0.0, "contact_atoms": 24, "contact_atoms_over_3.6_angstrom_from_the_semiconductors": 16, "structure_from_the_learned_potential": {"lattice_angstrom": [[0.0, 4.361, 0.0], [-7.553, 0.0, 0.0], [1.876, -2.182, 35.915]], "species": ["Y", "Y", "Y", "Y", "Si", "Si", "O", "O", "O", "O", "O", "O", "C", "C", "C", "C", "C", "C", "C", "C", "C", "C", "C", "C", "C", "C", "C", "C", "C", "C", "C", "C", "C", "C", "C", "C", "C", "C", "C", "C", "C", "C", "C", "C", "C", "C", "C", "C", "C", "C", "C", "C", "C", "C", "C", "C", "C", "C", "C", "C", "C", "C", "C", "C", "C", "C", "C", "C", "C", "C", "C", "C", "C", "C", "C", "C", "C", "C", "C", "C", "C", "C", "C", "C", "C", "C", "C", "C", "C", "C", "C", "C", "C", "C", "C", "C", "C", "C", "C", "C", "C", "C", "C", "C", "C", "C", "C", "C", "C", "C", "C", "C", "C", "C", "C", "C", "C", "C", "C", "C", "O", "O", "O", "O", "O", "O", "Si", "Si", "Y", "Y", "Y", "Y", "Si", "Si", "Si", "Si", "Y", "Y", "Y", "Y", "Si", "Si", "Si", "Si"], "cartesian_positions_angstrom": [[-6.29, 1.844, -13.741], [-2.513, 1.796, -13.743], [-0.627, 4.006, -11.598], [-4.403, 4.002, -11.597], [-2.519, 1.612, -10.831], [-6.297, 2.037, -10.816], [-2.516, 2.998, -9.933], [-6.297, 0.653, -9.914], [-3.735, 0.816, -9.89], [-7.514, 2.847, -9.883], [-5.077, 2.844, -9.884], [-1.304, 0.813, -9.891], [-7.545, 2.899, -8.472], [-5.047, 2.902, -8.473], [-2.519, 2.937, -8.485], [-1.266, 0.749, -8.478], [-3.774, 0.751, -8.477], [-6.295, 0.713, -8.472], [-3.78, 3.648, -7.986], [-1.258, 3.646, -7.984], [-7.552, 1.451, -7.962], [-5.041, 1.456, -7.963], [-6.296, 3.635, -7.959], [-2.52, 1.474, -7.953], [-1.258, 3.638, -6.426], [-3.782, 3.638, -6.426], [-2.52, 1.465, -6.415], [-5.039, 1.455, -6.419], [-6.293, 3.634, -6.417], [0.0, 1.453, -6.419], [-2.52, 4.365, -5.913], [-3.779, 2.186, -5.907], [-1.258, 2.185, -5.908], [-6.297, 2.182, -5.904], [-7.554, 4.362, -5.908], [-5.036, 0.003, -5.906], [-2.518, -0.001, -4.368], [-3.777, 2.184, -4.367], [-7.556, 4.362, -4.367], [-1.26, 2.183, -4.368], [-6.296, 2.181, -4.367], [-5.037, 4.361, -4.366], [-3.776, 0.728, -3.858], [-5.037, 2.908, -3.852], [-1.262, 0.728, -3.856], [-2.518, 2.91, -3.853], [-6.297, 0.727, -3.854], [-7.555, 2.909, -3.852], [-3.777, 0.727, -2.313], [-5.036, 2.907, -2.313], [-1.259, 0.727, -2.313], [-2.518, 2.907, -2.313], [-6.294, 0.727, -2.313], [-7.553, 2.907, -2.313], [-2.518, 1.454, -1.799], [-3.777, 3.634, -1.799], [0.0, 1.454, -1.799], [-1.259, 3.634, -1.799], [-5.036, 1.454, -1.799], [-6.294, 3.634, -1.799], [-2.518, 1.454, -0.257], [-3.777, 3.634, -0.257], [0.0, 1.454, -0.257], [-1.259, 3.634, -0.257], [-5.036, 1.454, -0.257], [-6.294, 3.634, -0.257], [-1.259, 2.18, 0.257], [-2.518, 4.361, 0.257], [-6.294, 2.18, 0.257], [0.0, 4.361, 0.257], [-3.777, 2.18, 0.257], [-5.036, 4.361, 0.257], [-1.259, 2.18, 1.799], [-2.518, 4.361, 1.799], [-6.294, 2.18, 1.799], [0.0, 4.361, 1.799], [-3.777, 2.18, 1.799], [-5.036, 4.361, 1.799], [0.0, 2.907, 2.313], [-1.259, 0.727, 2.313], [-5.036, 2.907, 2.313], [-6.294, 0.727, 2.313], [-2.518, 2.907, 2.313], [-3.777, 0.727, 2.313], [0.008, 2.904, 3.854], [-1.257, 0.729, 3.854], [-5.035, 2.899, 3.856], [-6.29, 0.722, 3.855], [-2.514, 2.906, 3.853], [-3.776, 0.727, 3.85], [-3.776, 3.635, 4.359], [-6.29, 3.632, 4.368], [-1.252, 3.635, 4.357], [-2.518, 1.453, 4.356], [-7.548, 1.449, 4.361], [-5.033, 1.446, 4.365], [-1.262, 3.634, 5.896], [-2.516, 1.457, 5.893], [-3.777, 3.632, 5.9], [-6.294, 3.627, 5.909], [-5.033, 1.447, 5.903], [-7.554, 1.449, 5.901], [-6.293, 2.168, 6.411], [-2.518, 0.005, 6.4], [-3.775, 2.182, 6.41], [-7.556, -0.005, 6.415], [-5.035, -0.006, 6.418], [-1.26, 2.184, 6.406], [-6.302, 2.164, 7.946], [-2.525, 0.001, 7.94], [-3.777, 2.183, 7.952], [-1.265, 2.182, 7.948], [-7.564, -0.009, 7.976], [-5.036, 4.353, 7.978], [-2.519, 2.925, 8.46], [-3.77, 0.734, 8.466], [-7.554, 2.89, 8.469], [-5.046, 2.889, 8.465], [-1.277, 0.736, 8.462], [-6.3, 0.699, 8.467], [-3.734, 0.796, 9.88], [-7.514, 2.822, 9.882], [-5.078, 2.827, 9.879], [-1.303, 0.792, 9.876], [-2.511, 2.987, 9.902], [-6.288, 0.634, 9.922], [-2.518, 1.606, 10.81], [-6.296, 2.024, 10.819], [-4.422, 4.005, 11.594], [-0.628, 3.997, 11.594], [-2.521, 1.794, 13.731], [-6.299, 1.846, 13.734], [-4.409, 4.002, 14.566], [-0.634, 4.002, 14.566], [-2.523, 4.001, 16.117], [-6.3, 4.006, 16.117], [-4.409, 1.822, 16.796], [-0.633, 1.821, 16.797], [-2.524, 4.0, 19.116], [-6.3, 4.001, 19.116], [-4.413, 1.824, 19.79], [-0.636, 1.819, 19.79], [-2.525, 1.82, 21.343], [-6.3, 1.822, 21.342]]}, "structure_relaxed_in_r2scan": {"lattice_angstrom": [[0.0, 4.361, 0.0], [-7.553, 0.0, 0.0], [1.881, -2.155, 36.016]], "species": ["Y", "Y", "Y", "Y", "Si", "Si", "O", "O", "O", "O", "O", "O", "C", "C", "C", "C", "C", "C", "C", "C", "C", "C", "C", "C", "C", "C", "C", "C", "C", "C", "C", "C", "C", "C", "C", "C", "C", "C", "C", "C", "C", "C", "C", "C", "C", "C", "C", "C", "C", "C", "C", "C", "C", "C", "C", "C", "C", "C", "C", "C", "C", "C", "C", "C", "C", "C", "C", "C", "C", "C", "C", "C", "C", "C", "C", "C", "C", "C", "C", "C", "C", "C", "C", "C", "C", "C", "C", "C", "C", "C", "C", "C", "C", "C", "C", "C", "C", "C", "C", "C", "C", "C", "C", "C", "C", "C", "C", "C", "C", "C", "C", "C", "C", "C", "C", "C", "C", "C", "C", "C", "O", "O", "O", "O", "O", "O", "Si", "Si", "Y", "Y", "Y", "Y", "Si", "Si", "Si", "Si", "Y", "Y", "Y", "Y", "Si", "Si", "Si", "Si"], "cartesian_positions_angstrom": [[-6.291, 1.825, -13.768], [-2.515, 1.776, -13.774], [-0.638, 3.982, -11.638], [-4.393, 3.979, -11.639], [-2.517, 1.582, -10.855], [-6.293, 2.034, -10.846], [-2.517, 2.964, -9.912], [-6.293, 0.661, -9.895], [-3.738, 0.792, -9.88], [-7.506, 2.845, -9.877], [-5.081, 2.844, -9.878], [-1.298, 0.791, -9.878], [-7.542, 2.894, -8.481], [-5.045, 2.895, -8.482], [-2.517, 2.916, -8.488], [-1.267, 0.737, -8.48], [-3.768, 0.736, -8.481], [-6.293, 0.71, -8.477], [-3.78, 3.634, -7.984], [-1.254, 3.635, -7.985], [-7.55, 1.446, -7.963], [-5.036, 1.447, -7.965], [-6.294, 3.628, -7.962], [-2.518, 1.459, -7.952], [-1.258, 3.633, -6.432], [-3.777, 3.635, -6.43], [-2.518, 1.459, -6.417], [-5.035, 1.449, -6.426], [-6.293, 3.632, -6.426], [0.0, 1.448, -6.424], [-2.517, 4.361, -5.914], [-3.779, 2.182, -5.908], [-1.257, 2.181, -5.909], [-6.293, 2.179, -5.91], [-7.553, 4.356, -5.912], [-5.036, -0.003, -5.909], [-2.518, -0.002, -4.37], [-3.776, 2.182, -4.367], [-7.554, 4.363, -4.371], [-1.256, 2.178, -4.368], [-6.297, 2.179, -4.369], [-5.033, 4.36, -4.368], [-3.776, 0.727, -3.855], [-5.037, 2.906, -3.854], [-1.26, 0.724, -3.854], [-2.514, 2.906, -3.855], [-6.293, 0.725, -3.854], [-7.554, 2.911, -3.854], [-3.777, 0.727, -2.313], [-5.036, 2.907, -2.313], [-1.259, 0.727, -2.313], [-2.518, 2.907, -2.313], [-6.294, 0.727, -2.313], [-7.553, 2.907, -2.313], [-2.518, 1.454, -1.799], [-3.777, 3.634, -1.799], [0.0, 1.454, -1.799], [-1.259, 3.634, -1.799], [-5.036, 1.454, -1.799], [-6.294, 3.634, -1.799], [-2.518, 1.454, -0.257], [-3.777, 3.634, -0.257], [0.0, 1.454, -0.257], [-1.259, 3.634, -0.257], [-5.036, 1.454, -0.257], [-6.294, 3.634, -0.257], [-1.259, 2.18, 0.257], [-2.518, 4.361, 0.257], [-6.294, 2.18, 0.257], [0.0, 4.361, 0.257], [-3.777, 2.18, 0.257], [-5.036, 4.361, 0.257], [-1.259, 2.18, 1.799], [-2.518, 4.361, 1.799], [-6.294, 2.18, 1.799], [0.0, 4.361, 1.799], [-3.777, 2.18, 1.799], [-5.036, 4.361, 1.799], [0.0, 2.907, 2.313], [-1.259, 0.727, 2.313], [-5.036, 2.907, 2.313], [-6.294, 0.727, 2.313], [-2.518, 2.907, 2.313], [-3.777, 0.727, 2.313], [0.003, 2.908, 3.856], [-1.26, 0.726, 3.853], [-5.036, 2.906, 3.855], [-6.294, 0.728, 3.856], [-2.518, 2.91, 3.854], [-3.776, 0.726, 3.853], [-3.779, 3.634, 4.369], [-6.293, 3.636, 4.374], [-1.257, 3.634, 4.368], [-2.518, 1.456, 4.366], [-7.555, 1.452, 4.368], [-5.033, 1.451, 4.371], [-1.259, 3.635, 5.909], [-2.517, 1.454, 5.908], [-3.775, 3.636, 5.909], [-6.293, 3.633, 5.92], [-5.034, 1.453, 5.913], [-7.552, 1.452, 5.91], [-6.294, 2.175, 6.426], [-2.517, 0.001, 6.425], [-3.775, 2.184, 6.424], [-7.556, -0.001, 6.432], [-5.032, -0.001, 6.434], [-1.258, 2.183, 6.422], [-6.294, 2.174, 7.96], [-2.516, 0.001, 7.961], [-3.774, 2.185, 7.963], [-1.257, 2.182, 7.961], [-7.555, -0.001, 7.986], [-5.029, 4.359, 7.987], [-2.514, 2.918, 8.477], [-3.763, 0.737, 8.482], [-7.546, 2.897, 8.482], [-5.041, 2.896, 8.482], [-1.269, 0.736, 8.482], [-6.292, 0.715, 8.489], [-3.73, 0.786, 9.878], [-7.512, 2.84, 9.88], [-5.074, 2.84, 9.88], [-1.304, 0.785, 9.878], [-2.516, 2.97, 9.895], [-6.292, 0.668, 9.913], [-2.516, 1.596, 10.847], [-6.292, 2.049, 10.857], [-4.416, 4.012, 11.639], [-0.617, 4.01, 11.639], [-2.517, 1.805, 13.768], [-6.294, 1.855, 13.775], [-4.405, 4.01, 14.616], [-0.63, 4.01, 14.616], [-2.519, 4.001, 16.18], [-6.295, 4.017, 16.182], [-4.406, 1.829, 16.838], [-0.631, 1.828, 16.837], [-2.522, 4.006, 19.176], [-6.296, 4.007, 19.177], [-4.409, 1.834, 19.834], [-0.632, 1.818, 19.833], [-2.522, 1.826, 21.399], [-6.297, 1.826, 21.399]]}}, {"contact_face": "(021)", "contact_strains_percent": [1.7, -3.6], "area_angstrom2": 27.4, "formula": "C100O10Si8Y8", "electron_barrier_eV": 2.97, "hole_barrier_eV": 2.33, "interface_energy_J_per_m2": -5.8, "k_mesh": [6, 4, 1], "largest_force_eV_per_angstrom": 0.251, "relaxation_settled": true, "thickest_mixed_layer_angstrom": 0.0, "contact_atoms": 16, "contact_atoms_over_3.6_angstrom_from_the_semiconductors": 10, "structure_from_the_learned_potential": {"lattice_angstrom": [[0.0, 4.361, 0.0], [-6.294, -2.18, 0.0], [1.41, 0.411, 34.636]], "species": ["Si", "Si", "Y", "Y", "Si", "O", "O", "O", "O", "O", "C", "C", "C", "C", "C", "C", "C", "C", "C", "C", "C", "C", "C", "C", "C", "C", "C", "C", "C", "C", "C", "C", "C", "C", "C", "C", "C", "C", "C", "C", "C", "C", "C", "C", "C", "C", "C", "C", "C", "C", "C", "C", "C", "C", "C", "C", "C", "C", "C", "C", "C", "C", "C", "C", "C", "C", "C", "C", "C", "C", "C", "C", "C", "C", "C", "C", "C", "C", "C", "C", "C", "C", "C", "C", "C", "C", "C", "C", "C", "C", "C", "C", "C", "C", "C", "C", "C", "C", "C", "C", "C", "C", "C", "C", "C", "C", "C", "C", "C", "C", "O", "O", "O", "O", "O", "Si", "Y", "Y", "Si", "Si", "Y", "Y", "Si", "Si", "Y", "Y"], "cartesian_positions_angstrom": [[-2.302, -0.207, -13.524], [-6.208, 1.972, -12.835], [-4.471, -0.188, -11.588], [-1.889, 1.979, -11.539], [-6.285, 2.109, -10.602], [-3.751, 0.774, -9.922], [-0.003, 2.833, -9.9], [-2.544, 2.958, -9.893], [-5.058, -1.479, -9.858], [-1.228, 0.692, -9.858], [-3.764, 0.738, -8.536], [-2.534, 2.918, -8.516], [0.001, 2.893, -8.44], [-5.035, -1.454, -8.433], [-1.259, 0.725, -8.433], [-2.522, 1.459, -7.977], [-3.776, -0.716, -7.978], [-5.026, 1.447, -7.962], [-1.266, 3.627, -7.955], [-6.293, -0.726, -7.936], [-2.519, 1.452, -6.427], [-3.775, -0.726, -6.428], [-5.032, 1.448, -6.418], [-1.259, 3.63, -6.416], [-0.001, 1.456, -6.406], [-2.518, -0.001, -5.906], [-3.773, 2.18, -5.91], [-1.264, 2.179, -5.899], [-5.031, -0.003, -5.903], [0.003, -0.0, -5.902], [-2.519, 0.003, -4.363], [-1.264, 2.177, -4.361], [-3.776, 2.182, -4.367], [-5.034, -0.0, -4.364], [0.004, -0.004, -4.364], [-5.033, -1.454, -3.85], [-2.519, 2.908, -3.852], [-3.776, 0.729, -3.851], [-0.003, 2.904, -3.851], [-1.256, 0.724, -3.851], [-5.036, -1.454, -2.313], [-2.518, 2.907, -2.313], [-3.777, 0.727, -2.313], [0.0, 2.907, -2.313], [-1.259, 0.727, -2.313], [-3.777, -0.727, -1.799], [-1.259, 3.634, -1.799], [-2.518, 1.454, -1.799], [-5.036, 1.454, -1.799], [0.0, 1.454, -1.799], [-3.777, -0.727, -0.257], [-1.259, 3.634, -0.257], [-2.518, 1.454, -0.257], [-5.036, 1.454, -0.257], [0.0, 1.454, -0.257], [-2.518, 0.0, 0.257], [0.0, 4.361, 0.257], [-1.259, 2.18, 0.257], [-3.777, 2.18, 0.257], [-5.036, 0.0, 0.257], [-2.518, 0.0, 1.799], [0.0, 4.361, 1.799], [-1.259, 2.18, 1.799], [-3.777, 2.18, 1.799], [-5.036, 0.0, 1.799], [-1.259, 0.727, 2.313], [-5.036, -1.454, 2.313], [0.0, 2.907, 2.313], [-2.518, 2.907, 2.313], [-3.777, 0.727, 2.313], [-1.265, 0.729, 3.85], [-5.034, -1.45, 3.85], [0.001, 2.905, 3.852], [-2.514, 2.907, 3.85], [-3.779, 0.726, 3.851], [-6.297, -0.73, 4.363], [-5.036, 1.457, 4.362], [-2.522, 1.454, 4.364], [-1.257, 3.635, 4.362], [-3.772, -0.727, 4.363], [-6.296, -0.721, 5.903], [-5.036, 1.454, 5.901], [-1.258, 3.632, 5.904], [-2.519, 1.45, 5.905], [-3.775, -0.725, 5.904], [-0.001, 4.365, 6.409], [-5.035, 0.002, 6.416], [-3.776, 2.181, 6.415], [-1.262, 2.179, 6.42], [-2.515, -0.004, 6.424], [-0.005, 0.004, 7.947], [-5.039, 0.003, 7.953], [-3.773, 2.183, 7.953], [-1.257, 2.181, 7.963], [-2.519, -0.003, 7.966], [-5.037, -1.454, 8.452], [-3.779, 0.731, 8.468], [-0.002, 2.917, 8.472], [-1.261, 0.723, 8.477], [-2.515, 2.904, 8.481], [-5.036, -1.45, 9.984], [-3.771, 0.732, 10.008], [-0.007, 2.912, 10.018], [-1.263, 0.72, 10.029], [-2.513, 2.901, 10.032], [-3.775, -0.726, 10.486], [-5.034, 1.472, 10.489], [-0.002, 1.452, 10.489], [-2.507, 1.443, 10.569], [-1.271, 3.625, 10.587], [-3.798, -0.693, 11.912], [-6.271, -0.7, 11.915], [-2.499, 1.4, 11.945], [-5.03, 1.527, 11.954], [-1.282, 3.589, 11.975], [-5.038, 0.067, 12.653], [-3.137, 2.376, 13.593], [-0.548, 0.178, 13.64], [-5.113, 0.193, 14.887], [-2.719, 0.198, 15.577], [-1.143, 2.378, 16.717], [-4.579, 2.383, 16.894], [-2.99, 0.201, 18.038], [-0.619, 0.199, 18.65], [-5.324, 0.194, 19.795], [-2.468, 2.382, 19.975]]}, "structure_relaxed_in_r2scan": {"lattice_angstrom": [[0.0, 4.361, 0.0], [-6.294, -2.18, 0.0], [1.449, 0.356, 34.751]], "species": ["Si", "Si", "Y", "Y", "Si", "O", "O", "O", "O", "O", "C", "C", "C", "C", "C", "C", "C", "C", "C", "C", "C", "C", "C", "C", "C", "C", "C", "C", "C", "C", "C", "C", "C", "C", "C", "C", "C", "C", "C", "C", "C", "C", "C", "C", "C", "C", "C", "C", "C", "C", "C", "C", "C", "C", "C", "C", "C", "C", "C", "C", "C", "C", "C", "C", "C", "C", "C", "C", "C", "C", "C", "C", "C", "C", "C", "C", "C", "C", "C", "C", "C", "C", "C", "C", "C", "C", "C", "C", "C", "C", "C", "C", "C", "C", "C", "C", "C", "C", "C", "C", "C", "C", "C", "C", "C", "C", "C", "C", "C", "C", "O", "O", "O", "O", "O", "Si", "Y", "Y", "Si", "Si", "Y", "Y", "Si", "Si", "Y", "Y"], "cartesian_positions_angstrom": [[-2.278, -0.19, -13.562], [-6.167, 1.987, -12.914], [-4.444, -0.188, -11.593], [-1.877, 1.982, -11.566], [-6.289, 2.113, -10.659], [-3.747, 0.772, -9.901], [-0.0, 2.849, -9.893], [-2.551, 2.956, -9.891], [-5.064, -1.481, -9.867], [-1.223, 0.696, -9.86], [-3.768, 0.73, -8.534], [-2.532, 2.917, -8.528], [-0.0, 2.9, -8.448], [-5.036, -1.457, -8.453], [-1.259, 0.73, -8.446], [-2.522, 1.457, -7.986], [-3.779, -0.727, -7.979], [-5.028, 1.45, -7.964], [-1.267, 3.634, -7.968], [-6.291, -0.725, -7.948], [-2.522, 1.455, -6.436], [-3.777, -0.725, -6.431], [-5.033, 1.452, -6.423], [-1.26, 3.631, -6.43], [0.0, 1.454, -6.413], [-2.516, -0.0, -5.919], [-3.776, 2.181, -5.911], [-1.263, 2.181, -5.913], [-5.034, 0.001, -5.907], [-0.001, -0.003, -5.907], [-2.517, -0.002, -4.375], [-1.261, 2.18, -4.373], [-3.776, 2.178, -4.366], [-5.035, 0.0, -4.367], [-0.001, 0.002, -4.367], [-5.035, -1.453, -3.853], [-2.517, 2.907, -3.855], [-3.773, 0.722, -3.854], [-0.002, 2.907, -3.855], [-1.262, 0.728, -3.854], [-5.036, -1.454, -2.313], [-2.518, 2.907, -2.313], [-3.777, 0.727, -2.313], [0.0, 2.907, -2.313], [-1.259, 0.727, -2.313], [-3.777, -0.727, -1.799], [-1.259, 3.634, -1.799], [-2.518, 1.454, -1.799], [-5.036, 1.454, -1.799], [0.0, 1.454, -1.799], [-3.777, -0.727, -0.257], [-1.259, 3.634, -0.257], [-2.518, 1.454, -0.257], [-5.036, 1.454, -0.257], [0.0, 1.454, -0.257], [-2.518, 0.0, 0.257], [0.0, 4.361, 0.257], [-1.259, 2.18, 0.257], [-3.777, 2.18, 0.257], [-5.036, 0.0, 0.257], [-2.518, 0.0, 1.799], [0.0, 4.361, 1.799], [-1.259, 2.18, 1.799], [-3.777, 2.18, 1.799], [-5.036, 0.0, 1.799], [-1.259, 0.727, 2.313], [-5.036, -1.454, 2.313], [0.0, 2.907, 2.313], [-2.518, 2.907, 2.313], [-3.777, 0.727, 2.313], [-1.263, 0.723, 3.855], [-5.034, -1.454, 3.854], [-0.002, 2.904, 3.854], [-2.515, 2.903, 3.855], [-3.78, 0.722, 3.855], [-6.296, -0.731, 4.364], [-5.038, 1.453, 4.366], [-2.521, 1.449, 4.37], [-1.258, 3.631, 4.372], [-3.774, -0.731, 4.369], [-6.302, -0.728, 5.905], [-5.038, 1.45, 5.906], [-1.26, 3.631, 5.914], [-2.525, 1.447, 5.912], [-3.774, -0.727, 5.911], [-0.001, 4.361, 6.421], [-5.039, -0.004, 6.418], [-3.781, 2.18, 6.422], [-1.267, 2.176, 6.424], [-2.516, -0.004, 6.434], [0.004, -0.0, 7.961], [-5.035, 0.002, 7.958], [-3.77, 2.177, 7.962], [-1.258, 2.176, 7.968], [-2.511, -0.001, 7.978], [-5.03, -1.454, 8.466], [-3.773, 0.726, 8.478], [-0.002, 2.909, 8.475], [-1.251, 0.722, 8.491], [-2.514, 2.902, 8.488], [-5.033, -1.451, 10.001], [-3.774, 0.73, 10.018], [-0.006, 2.912, 10.016], [-1.257, 0.724, 10.039], [-2.516, 2.902, 10.037], [-3.773, -0.725, 10.504], [-5.036, 1.466, 10.506], [0.002, 1.457, 10.506], [-2.507, 1.443, 10.583], [-1.27, 3.626, 10.59], [-3.811, -0.692, 11.918], [-6.264, -0.698, 11.922], [-2.488, 1.405, 11.947], [-5.034, 1.514, 11.95], [-1.288, 3.589, 11.957], [-5.041, 0.07, 12.716], [-3.158, 2.382, 13.623], [-0.592, 0.191, 13.649], [-5.163, 0.197, 14.971], [-2.758, 0.193, 15.618], [-1.17, 2.352, 16.776], [-4.552, 2.38, 16.961], [-2.982, 0.168, 18.118], [-0.604, 0.192, 18.688], [-5.328, 0.16, 19.846], [-2.417, 2.368, 20.031]]}}], "run_times": ["structure search with the learned potential PET-MAD, 3 runs (126 to 208 atoms): 1,159 to 1,539 s each on 16 vCPUs (AMD EPYC).", "r²SCAN relaxation in our DFT code, 2 runs (126 to 144 atoms): 169 to 266 s each on 16 vCPUs (AMD EPYC, Intel Xeon).", "r²SCAN single point in our DFT code, 2 runs (126 to 144 atoms): 116 to 259 s each on 16 vCPUs (AMD EPYC, Intel Xeon)."]}